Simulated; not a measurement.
{"formula": "Ba6As2PS", "space_group": "P2_1/c", "property": "band gap", "method": {"name": "HSE06, without phonons or spin–orbit coupling", "program": "dft", "known_error": "In our tests HSE06 left no gap in two magnets that are measured to have one of about 1 eV or more."}, "notes": ["The calculation keeps the crystal's symmetry, so it could miss a gap that needs orbitals or charges to order, or atoms to pair."], "caution": "The crystal's structure or ground state is in some doubt; see the notes after the results.", "values": {"band_gap_eV": 0.0}, "structure": {"cell": {"a": 7.742, "b": 8.682, "c": 13.727, "beta": 123.59}, "sites": [["Ba", "4e", 0.0989, 0.0603, 0.25], ["Ba", "4e", 0.2543, 0.69, 0.0752], ["Ba", "4e", 0.3974, 0.1857, 0.0759], ["As", "4e", 0.2975, 0.0986, 0.75], ["P", "2a", 0, 0, 0], ["S", "2d", 0.5, 0, 0.5]], "relaxed_in": "r²SCAN+rVV10", "starting_structure": "a calculated one from the Alexandria database"}, "ground_state": {"method": "r²SCAN+rVV10", "program": "dft", "energy_above_hull_meV_per_atom": 90, "band_gap_eV": 0.0, "magnetic_order": "ferromagnetic", "kind_of_order_is_decided_in_this_method": false}, "notes_on_the_results": {"notes": ["It isn't counted as a half-metal in HSE06: the minority spin has a gap of 1.41 eV, but the Fermi level lies at or beyond its upper edge.", "The remaining notes are on the crystal's structure and ground state.", "The magnetic order is undecided, since a rougher run with opposed spins, which are slight within the atomic spheres, ended near or below parallel spins and wasn't followed up. DFT often gives a metal weak moments that the real one lacks, so this one's may not be real."]}, "run_times": {"this_property": ["HSE06 single point with band energies (20 atoms, 18 k-points, bands at 13 k-points, spin-polarised): 2.0 min on 32 vCPUs (Intel Xeon)."]}}